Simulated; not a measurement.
{"material": "amorphous Si₀.₆Sc₀.₄O₁.₈ on GaN", "family": "amorphous insulators on GaN and silicon carbide", "design": {"channel": "GaN", "host": "Si", "guest": "Sc", "share": 0.4, "nitrogen": 0}, "what": "one cell of amorphous Si₀.₆Sc₀.₄O₁.₈", "formula": "Sc16O72Si24", "method": "Quenched from the melt with the learned potential PET-MAD, which also gave the vibrations, and relaxed with its cell in r²SCAN (our DFT code). The gap with vibrations is from one snapshot, so its difference from the gap at rest is noisy. A gap is at Γ. It passes over one filled level for every 20 anions, and up to as many empty ones that are spread over fewer than ten atoms. The optical permittivity is from r²SCAN in VASP.", "check_against_measurements": {"summary": "Barriers for holes were compared with 18 photoemission values from three groups, mostly of simple oxides on GaN. A change of insulator within one group's values was 0.63 eV off, against 1.03 eV for predicting no change, but among the metal oxides alone it was hardly better than predicting no change. Barriers for electrons failed the same check (1.6 eV off, no better than no change), and oxynitrides, the interface's own dipole and the other properties are unchecked.", "properties": {"barrier for holes": {"bar": "missed, with an error in a change of 0.63 eV, where 0.5 was allowed and predicting no change gives 1.03", "least_change_taken_as_resolved": "0.65 eV"}}, "failed": {"barrier for electrons": "an error in a change of 1.63 eV, against a bar of 0.50 and 1.60 for predicting no change"}}, "known_limit": "Against 12 measured cases on GaN and SiC, ten of this method's conduction edges were within about 0.8 eV, as often high as low. MgO's was about 3 eV too low, and that of an oxide of Al and Ti 1.5 eV too high. So a change in the barrier for electrons between insulators was no better than predicting none.", "caveats": ["By our own rule, a cell is partly crystallised if its cations' strongest Bragg peak is over half a perfect crystal's. Glassy ones have 0.15 to 0.4 of it, and some lie between.", "The hybrid's gaps of these glasses can miss those of real films by about 2 eV either way. Silica's is 9.9 eV against a measured 8.9 (Afanas'ev and Stesmans, 2000), and MgO's barriers on GaN are 2.3 eV for holes and 0.1 for electrons, against a measured 1.2 and 2.8 (Supardan and colleagues, 2019)."], "quench_ps": 14.4, "partly_crystallised": false, "density_g_cm3": 2.655, "optical_permittivity_zz": 2.722, "gap_ev": {"r2scan": 4.916, "hse06": 6.346, "dielectric_dependent_pbe0": 8.415, "dielectric_dependent_pbe0_with_vibrations": 8.061}, "cations": {"Sc": {"anions_around": 5.562, "median_bond_angstrom": 2.118}, "Si": {"anions_around": 4.042, "median_bond_angstrom": 1.626}}, "largest_force_left_ev_angstrom": 0.054, "structure_from_learned_potential": {"lattice_angstrom": [[11.671, 0.0, 0.0], [0.0, 11.671, 0.0], [0.0, 0.0, 11.671]], "sites_fractional": [["Si", 0.0049, 0.4988, 0.8714], ["Sc", 0.0463, 0.2126, 0.1436], ["O", 0.3223, 0.3745, 0.3546], ["Si", 0.6814, 0.6073, 0.5817], ["O", 0.0079, 0.6131, 0.7929], ["O", 0.3935, 0.5573, 0.7164], ["Si", 0.3388, 0.1148, 0.7239], ["Si", 0.0538, 0.906, 0.386], ["Si", 0.8886, 0.2967, 0.9165], ["O", 0.6427, 0.977, 0.9195], ["Si", 0.1563, 0.666, 0.3076], ["O", 0.8428, 0.9143, 0.0873], ["O", 0.2417, 0.8917, 0.0065], ["O", 0.5872, 0.565, 0.2863], ["O", 0.3067, 0.1684, 0.3648], ["O", 0.2947, 0.6637, 0.2701], ["O", 0.442, 0.0249, 0.0792], ["O", 0.0213, 0.9006, 0.5176], ["O", 0.4607, 0.7441, 0.1133], ["Si", 0.4226, 0.6252, 0.6028], ["O", 0.7722, 0.9571, 0.5049], ["O", 0.3651, 0.3277, 0.9284], ["O", 0.1563, 0.6492, 0.6284], ["Si", 0.3951, 0.2644, 0.285], ["O", 0.8856, 0.6751, 0.1206], ["Si", 0.1021, 0.7056, 0.7438], ["O", 0.0651, 0.7509, 0.0107], ["O", 0.6318, 0.4273, 0.124], ["O", 0.0334, 0.2409, 0.3111], ["O", 0.206, 0.7316, 0.8351], ["O", 0.7537, 0.8905, 0.7174], ["Si", 0.3555, 0.6592, 0.1399], ["Si", 0.8152, 0.0768, 0.5618], ["Sc", 0.3476, 0.1702, 0.998], ["O", 0.0824, 0.2104, 0.5367], ["O", 0.493, 0.1571, 0.2674], ["Si", 0.1963, 0.7654, 0.9686], ["Si", 0.9373, 0.9688, 0.1687], ["O", 0.7273, 0.5847, 0.9903], ["Sc", 0.5829, 0.2617, 0.6238], ["Sc", 0.7754, 0.0642, 0.0178], ["Si", 0.2846, 0.0285, 0.3468], ["O", 0.5882, 0.3615, 0.7638], ["O", 0.1353, 0.5812, 0.4141], ["O", 0.0851, 0.6187, 0.2006], ["O", 0.1525, 0.0118, 0.4001], ["Sc", 0.1157, 0.2947, 0.7042], ["O", 0.9146, 0.1055, 0.1425], ["O", 0.9453, 0.9374, 0.3052], ["Si", 0.0146, 0.6441, 0.0847], ["Sc", 0.4222, 0.5155, 0.3441], ["O", 0.5771, 0.9138, 0.6115], ["O", 0.1216, 0.7952, 0.3376], ["O", 0.4445, 0.3149, 0.5484], ["Sc", 0.4353, 0.4241, 0.8082], ["Sc", 0.6219, 0.015, 0.7541], ["O", 0.9216, 0.0527, 0.6555], ["Sc", 0.1034, 0.0286, 0.5907], ["Si", 0.9823, 0.2429, 0.4381], ["O", 0.9868, 0.2941, 0.012], ["Sc", 0.2902, 0.2951, 0.5073], ["O", 0.8368, 0.7558, 0.9108], ["O", 0.2804, 0.2387, 0.6884], ["O", 0.0984, 0.1119, 0.7536], ["O", 0.7157, 0.7381, 0.5461], ["O", 0.3977, 0.7591, 0.6055], ["O", 0.186, 0.1177, 0.0652], ["O", 0.9345, 0.2434, 0.7898], ["O", 0.0258, 0.5324, 0.0041], ["O", 0.7041, 0.3189, 0.5278], ["Si", 0.9632, 0.1078, 0.7793], ["Sc", 0.5655, 0.899, 0.0575], ["O", 0.7764, 0.2273, 0.9496], ["O", 0.7495, 0.3994, 0.3229], ["O", 0.4114, 0.5314, 0.1511], ["O", 0.331, 0.0852, 0.8557], ["O", 0.3459, 0.2809, 0.1554], ["Si", 0.1955, 0.9835, 0.1023], ["O", 0.2781, 0.0183, 0.6368], ["Sc", 0.4107, 0.919, 0.5712], ["Sc", 0.5847, 0.6023, 0.0935], ["O", 0.5306, 0.2167, 0.0466], ["Sc", 0.6853, 0.4877, 0.8513], ["O", 0.4771, 0.1059, 0.6892], ["Sc", 0.4672, 0.3781, 0.0605], ["O", 0.1793, 0.4219, 0.5773], ["O", 0.0963, 0.4108, 0.8202], ["O", 0.3753, 0.9534, 0.4147], ["O", 0.6726, 0.7619, 0.0857], ["Si", 0.7867, 0.7072, 0.0267], ["O", 0.0685, 0.9423, 0.1319], ["O", 0.0365, 0.8254, 0.7307], ["Si", 0.7066, 0.8668, 0.5882], ["O", 0.5141, 0.3643, 0.3011], ["O", 0.6477, 0.0371, 0.1418], ["O", 0.7122, 0.1226, 0.6459], ["O", 0.9216, 0.3659, 0.4677], ["Si", 0.6318, 0.4338, 0.2612], ["O", 0.878, 0.1493, 0.4626], ["O", 0.692, 0.5849, 0.7168], ["Sc", 0.8938, 0.8658, 0.811], ["O", 0.9078, 0.0298, 0.8779], ["O", 0.5457, 0.5907, 0.5415], ["Si", 0.7862, 0.4018, 0.4591], ["O", 0.8737, 0.4335, 0.8717], ["O", 0.7689, 0.5315, 0.5061], ["O", 0.2719, 0.9799, 0.2183], ["Si", 0.532, 0.1152, 0.1412], ["O", 0.2645, 0.6666, 0.0382], ["O", 0.525, 0.5027, 0.9375], ["Si", 0.1946, 0.5531, 0.5368], ["O", 0.3331, 0.5717, 0.5014]]}, "structure_after_r2scan": {"lattice_angstrom": [[11.744, 0.033, -0.092], [0.033, 11.703, -0.067], [-0.092, -0.067, 11.582]], "sites_fractional": [["Si", 0.0018, 0.4964, 0.8691], ["Sc", 0.0451, 0.2116, 0.1442], ["O", 0.3288, 0.3752, 0.3576], ["Si", 0.6773, 0.6076, 0.5803], ["O", 0.004, 0.6082, 0.7884], ["O", 0.3967, 0.5586, 0.7187], ["Si", 0.3414, 0.1138, 0.7239], ["Si", 0.0583, 0.9065, 0.3848], ["Si", 0.8867, 0.2957, 0.9151], ["O", 0.6425, 0.9776, 0.9202], ["Si", 0.159, 0.6659, 0.307], ["O", 0.844, 0.9156, 0.083], ["O", 0.2381, 0.893, 0.0014], ["O", 0.5897, 0.5643, 0.2906], ["O", 0.3078, 0.1698, 0.3641], ["O", 0.2968, 0.6641, 0.2724], ["O", 0.4439, 0.0267, 0.081], ["O", 0.0272, 0.9022, 0.5172], ["O", 0.4619, 0.7451, 0.1171], ["Si", 0.4218, 0.6231, 0.603], ["O", 0.7715, 0.9544, 0.5032], ["O", 0.3703, 0.3268, 0.9269], ["O", 0.1527, 0.6462, 0.6268], ["Si", 0.3964, 0.2653, 0.2854], ["O", 0.8871, 0.6798, 0.1205], ["Si", 0.0966, 0.701, 0.7424], ["O", 0.064, 0.7516, 0.0088], ["O", 0.6336, 0.4295, 0.1236], ["O", 0.0295, 0.2392, 0.3136], ["O", 0.2019, 0.7263, 0.8341], ["O", 0.7524, 0.8912, 0.7166], ["Si", 0.3574, 0.6613, 0.1421], ["Si", 0.8146, 0.0745, 0.5609], ["Sc", 0.3485, 0.1718, 0.9991], ["O", 0.0762, 0.207, 0.5395], ["O", 0.494, 0.1583, 0.2709], ["Si", 0.1943, 0.7651, 0.9675], ["Si", 0.9384, 0.9695, 0.1665], ["O", 0.7283, 0.5843, 0.9941], ["Sc", 0.5866, 0.2626, 0.6278], ["Sc", 0.7739, 0.0667, 0.0188], ["Si", 0.2848, 0.0306, 0.3449], ["O", 0.5926, 0.3618, 0.769], ["O", 0.1361, 0.5791, 0.4106], ["O", 0.0876, 0.6203, 0.1978], ["O", 0.1549, 0.0131, 0.3982], ["Sc", 0.115, 0.2916, 0.7034], ["O", 0.9139, 0.1059, 0.1428], ["O", 0.9493, 0.9363, 0.3029], ["Si", 0.014, 0.6462, 0.0828], ["Sc", 0.427, 0.517, 0.3461], ["O", 0.5765, 0.9167, 0.6083], ["O", 0.1266, 0.7954, 0.3382], ["O", 0.4462, 0.3219, 0.5604], ["Sc", 0.4388, 0.4234, 0.8076], ["Sc", 0.623, 0.016, 0.7537], ["O", 0.922, 0.0509, 0.6538], ["Sc", 0.1062, 0.0305, 0.5917], ["Si", 0.9772, 0.2408, 0.4402], ["O", 0.985, 0.2936, 0.0123], ["Sc", 0.2954, 0.2977, 0.5106], ["O", 0.8324, 0.7516, 0.9075], ["O", 0.2782, 0.2342, 0.686], ["O", 0.0975, 0.1105, 0.7564], ["O", 0.7081, 0.7379, 0.5433], ["O", 0.3992, 0.7572, 0.6039], ["O", 0.185, 0.1198, 0.0619], ["O", 0.9318, 0.2411, 0.7885], ["O", 0.0226, 0.5336, 0.0022], ["O", 0.7035, 0.3219, 0.5316], ["Si", 0.9627, 0.1062, 0.7794], ["Sc", 0.5669, 0.9006, 0.0587], ["O", 0.7756, 0.2275, 0.9484], ["O", 0.7495, 0.3953, 0.3246], ["O", 0.4137, 0.5338, 0.1523], ["O", 0.3333, 0.0842, 0.856], ["O", 0.3466, 0.2818, 0.1548], ["Si", 0.194, 0.9861, 0.0977], ["O", 0.2812, 0.0163, 0.6361], ["Sc", 0.4105, 0.9164, 0.5683], ["Sc", 0.5857, 0.6036, 0.0931], ["O", 0.5333, 0.2174, 0.0512], ["Sc", 0.6854, 0.4898, 0.8516], ["O", 0.4787, 0.109, 0.691], ["Sc", 0.4694, 0.379, 0.0628], ["O", 0.1795, 0.4199, 0.5761], ["O", 0.0934, 0.4075, 0.8205], ["O", 0.3768, 0.955, 0.4113], ["O", 0.6726, 0.7638, 0.084], ["Si", 0.7862, 0.7084, 0.0264], ["O", 0.0684, 0.9461, 0.1282], ["O", 0.0299, 0.8202, 0.7313], ["Si", 0.7044, 0.8669, 0.586], ["O", 0.5158, 0.3657, 0.2972], ["O", 0.6492, 0.0375, 0.145], ["O", 0.713, 0.1214, 0.6453], ["O", 0.9195, 0.3645, 0.4738], ["Si", 0.6336, 0.434, 0.2617], ["O", 0.873, 0.1485, 0.4614], ["O", 0.6871, 0.5879, 0.7167], ["Sc", 0.8923, 0.8646, 0.8143], ["O", 0.9074, 0.0304, 0.878], ["O", 0.5422, 0.5873, 0.538], ["Si", 0.7853, 0.4018, 0.4623], ["O", 0.8719, 0.4316, 0.8694], ["O", 0.7671, 0.5323, 0.5071], ["O", 0.2715, 0.9827, 0.2145], ["Si", 0.5341, 0.1159, 0.1446], ["O", 0.2649, 0.6703, 0.0403], ["O", 0.5253, 0.5046, 0.9391], ["Si", 0.1934, 0.5504, 0.5354], ["O", 0.3311, 0.5684, 0.503]]}, "run_times": ["r²SCAN and HSE06 on the channel's crystal in our DFT code (4 atoms): 11 s on 16 vCPUs (Intel Xeon).", "melt, quench and vibrations of the glass with PET-MAD, 6 runs (112 atoms): 978 to 3,005 s each on 4 vCPUs (AMD EPYC, Intel Xeon).", "r²SCAN relaxation of the glass in our DFT code, 6 runs (112 atoms): 117 to 459 s each on 16 vCPUs (AMD EPYC).", "levels of the glass in our DFT code, once with HSE06 and twice with dielectric-dependent PBE0, 6 runs (112 atoms): 226 to 379 s each on 16 vCPUs (AMD EPYC, Intel Xeon).", "melt and quench of the insulator on the channel with PET-MAD, 10 runs (289 atoms): 1,068 to 1,931 s each on 16 vCPUs (AMD EPYC, Intel Xeon).", "r²SCAN relaxation of the stack in our DFT code, 10 runs (379 atoms): 428 to 923 s each on 16 vCPUs (AMD EPYC, Intel Xeon)."]}